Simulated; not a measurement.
{"material": "I4/mmm SrGa₄(112) on Pmmn TaNi₃(010)", "family": "joints between two conductors", "design": {"substrate": "TaNi3", "film": "SrGa4", "fit": 1}, "method": "One abrupt interface between two stoichiometric slabs in vacuum, at 0 K, with the film strained to the substrate. Indices are on the axes of each space group's standard setting. Each crystal was relaxed beforehand in r²SCAN+rVV10 in VASP. The learned potential PET-MAD ranked its faces and endings, and with D3 chose the arrangement, and but for magnetic metals and some other magnets set the film's thinning and inner displacements and each slab's far face, which DFT holds as they are. r²SCAN+rVV10 in our DFT code (PAW, 480 eV, dipole correction) relaxed up to 6 Å on each side of the interface, and the same atoms of each slab alone, for up to three pairs of endings. The values are those of the pair with the highest work of separation less the cost of its two cuts, which is the potential's less what the bare slabs gain in DFT.", "check_against_measurements": {"summary": "The works were compared with published values for 30 pairs. The 6 pairs of solid elements, whose values rest on estimated surface energies, were 0.27 J/m² off (root mean square), but the 24 of a metal on a carbide, nitride or boride, mostly measured as liquid drops and then raised by 28% (the median by which the solid metals' calculated surface energies exceed their liquids' measured surface tensions), were 1.3 J/m² too high on average, and their differences hardly beat predicting none (1.15 against 1.26 J/m²). The work functions of 41 faces, nearly all of elements, were 0.31 eV off, and 0.11 eV too low on average. Works between other compounds, and the distance, are unchecked. About a fifth of the library was added after this comparison: most of its magnets, ordered alloys and semimetals, every crystal of over 24 atoms, and those with Pr, Nd or a noble gas.", "properties": {"work of separation": {"bar": "missed, with an error in a change of 1.18 J/m², against a bar of 0.45 and 1.44 for predicting no change", "least_change_taken_as_resolved": "1.45 J/m²"}, "contact potential": {"bar": "missed, with an error in a change of 0.41 eV, against a bar of 0.30 and 0.82 for predicting no change", "least_change_taken_as_resolved": "0.45 eV"}}}, "warnings": ["Nothing tests how far the two crystals would react in time, or whether this interface could be grown. Other faces, endings or oxygen contents can give very different values."], "substrate": {"formula": "TaNi3", "space_group": "Pmmn", "lattice_lengths_A": [4.198, 5.043, 4.493], "face": "(010)", "cells_in_the_ending": 1, "outer_planes_before_relaxing": "Ni₂, TaNi at 1.3 Å, Ni₂ at 2.5 Å", "on_the_relaxed_bare_face": "each element's outermost atom lies at a depth of 0.0 Å for Ni and 1.2 Å for Ta", "bare_work_function_eV": 4.76}, "film": {"formula": "SrGa4", "space_group": "I4/mmm", "lattice_lengths_A": [4.405, 4.405, 10.643], "face": "(112)", "cells_in_the_ending": 1, "outer_planes_before_relaxing": "Ga, SrGa₂ at 0.6 Å, Ga at 1.3 Å, Ga at 2.7 Å", "on_the_relaxed_bare_face": "each element's outermost atom lies at a depth of 0.0 Å for Ga and 0.4 Å for Sr", "note": "The lattice lengths are the unstrained crystal's, and the bare levels the strained film's.", "bare_work_function_eV": 3.86}, "fit": "1 cell of SrGa₄(112) on 2 of TaNi₃(010), with [11-1] along [10-1], in 37.7 Å² and 65 atoms; the film is strained by +2.6% and −4.2% in the plane and +0.6% along its normal", "values": {"work_of_separation_J_per_m2": 3.5, "shortest_distance_across_A": 2.32, "contact_potential_eV": -0.91}, "standard_errors": {}, "definitions": {"work_of_separation_J_per_m2": "The energy to part the interface into two relaxed slabs, with the film still strained.", "shortest_distance_across_A": "The shortest distance between an atom of the substrate and one of the film.", "contact_potential_eV": "The film's work function less the substrate's, on the bare faces that join."}, "search": ["the learned potential PET-MAD, with D3's dispersion, relaxed 48 placings of 3 pairs of endings, and has a work of separation of 3.56 J/m² for this one", "TaNi₃ ends, before relaxing and in one cell of its face, in Ni₂, TaNi at 1.3 Å, Ni₂ at 2.5 Å", "SrGa₄ ends, before relaxing and in one cell of its face, in Ga, SrGa₂ at 0.6 Å, Ga at 1.3 Å, Ga at 2.7 Å"], "other_endings": ["in the same DFT with TaNi₃ ending in Ni, TaNi at 1.3 Å, Ni₂ at 2.5 Å (the cut goes through a plane of Ni₂, and leaves it partly filled, with Ni), which ranks 0.47 J/m² behind: contact potential −0.57 eV and work of separation 3.27 J/m², with a bare work function of 4.43 eV for TaNi₃ and Ga–Ni nearest across (its joined cell's furthest atom, of Ga, moved 0.75 Å)", "in the same DFT with TaNi₃ ending in TaNi, Ni₂ at 1.3 Å, TaNi at 2.5 Å, which ranks 0.52 J/m² behind: contact potential −0.01 eV and work of separation 2.98 J/m², with a bare work function of 3.87 eV for TaNi₃ and Ga–Ni nearest across (its joined cell's furthest atom, of Ga, moved 1.19 Å)"], "bonding": "shortest distance across 2.32 Å (Ga–Ni, the film's atom first); contacts within 1.17 times their covalent radii and 0.7 Å of both atoms' shortest: Ga–Ni 31.8 per nm² at 2.32–2.78 Å, Sr–Ni 2.7 per nm² at 3.07 Å, Sr–Ta 2.7 per nm² at 3.54 Å", "structure": {"cell_A": [[4.198, 4.493, 0.0], [-4.198, 4.493, 0.0], [0.0, 0.0, 38.4]], "symbols": "Ta Ni Ni Ni Ta Ni Ni Ni Ta Ni Ni Ni Ta Ni Ni Ni Ta Ni Ni Ni Ta Ni Ni Ni Ta Ni Ni Ni Ta Ni Ni Ni Ta Ni Ni Ni Ta Ni Ni Ni Ga Sr Ga Ga Ga Ga Sr Ga Ga Ga Ga Sr Ga Ga Ga Ga Sr Ga Ga Ga Ga Sr Ga Ga Ga", "substrate_atoms": 40, "positions_from_the_learned_potential_A": [[2.1, 3.85, 7.08], [-0.0, 0.77, 6.97], [-2.1, 6.04, 8.15], [-0.0, 2.94, 8.16], [-0.0, 0.68, 9.42], [2.1, 3.68, 9.45], [-0.0, 2.96, 10.71], [-2.1, 6.03, 10.72], [2.1, 3.82, 11.97], [-0.0, 0.81, 11.97], [-2.1, 6.03, 13.23], [0.0, 2.96, 13.24], [0.01, 0.68, 14.5], [2.1, 3.68, 14.51], [-0.0, 2.95, 15.76], [-2.1, 6.05, 15.79], [2.09, 3.8, 17.04], [0.02, 0.8, 17.03], [-2.13, 6.03, 18.35], [-0.0, 2.96, 18.31], [-2.1, 3.85, 7.08], [-0.0, 5.26, 6.97], [2.1, 6.04, 8.15], [-0.0, 7.43, 8.16], [-0.0, 5.17, 9.42], [-2.1, 3.68, 9.45], [-0.0, 7.45, 10.71], [2.1, 6.03, 10.72], [-2.1, 3.82, 11.97], [0.0, 5.31, 11.97], [2.1, 6.03, 13.21], [-0.0, 7.45, 13.23], [-0.01, 5.17, 14.51], [-2.1, 3.67, 14.48], [0.0, 7.45, 15.72], [2.1, 6.01, 15.69], [-2.09, 3.84, 16.96], [-0.03, 5.28, 17.06], [2.1, 6.11, 18.07], [0.02, 7.44, 18.16], [0.92, 2.02, 31.43], [-2.04, 3.32, 31.06], [-0.84, 6.52, 31.01], [0.95, 4.56, 31.05], [3.45, 4.7, 30.65], [-0.32, 5.13, 28.8], [1.02, 2.09, 28.19], [2.15, 5.4, 28.34], [-0.12, 7.73, 28.39], [-1.89, 3.53, 27.68], [2.83, 4.03, 26.21], [-0.02, 5.52, 25.57], [-3.14, 4.43, 25.54], [-1.1, 2.12, 25.61], [1.32, 2.52, 24.93], [-2.41, 2.97, 23.53], [3.12, 4.53, 22.82], [0.05, 3.37, 22.85], [-2.2, 5.63, 22.89], [0.25, 5.89, 22.21], [0.79, 2.25, 20.62], [-2.13, 3.53, 20.46], [-0.98, 7.02, 20.26], [0.58, 5.03, 19.47], [3.67, 5.02, 19.39]], "relaxed_positions_A": [[2.1, 3.85, 7.08], [-0.0, 0.77, 6.97], [-2.1, 6.04, 8.15], [-0.0, 2.94, 8.16], [-0.0, 0.68, 9.42], [2.1, 3.68, 9.45], [-0.0, 2.96, 10.71], [-2.1, 6.03, 10.72], [2.1, 3.82, 11.97], [0.0, 0.81, 11.97], [-2.09, 6.03, 13.24], [0.0, 2.96, 13.24], [0.01, 0.68, 14.51], [2.1, 3.68, 14.51], [-0.01, 2.96, 15.77], [-2.1, 6.06, 15.77], [2.09, 3.82, 17.04], [0.03, 0.82, 17.04], [-2.12, 6.04, 18.35], [0.0, 2.97, 18.33], [-2.1, 3.85, 7.08], [-0.0, 5.26, 6.97], [2.1, 6.04, 8.15], [-0.0, 7.43, 8.16], [-0.0, 5.17, 9.42], [-2.1, 3.68, 9.45], [-0.0, 7.45, 10.71], [2.1, 6.03, 10.72], [-2.1, 3.82, 11.97], [0.0, 5.31, 11.97], [2.1, 6.03, 13.22], [-0.0, 7.45, 13.23], [-0.0, 5.17, 14.51], [-2.09, 3.68, 14.48], [0.0, 7.45, 15.71], [2.1, 6.02, 15.7], [-2.1, 3.85, 16.95], [-0.03, 5.29, 17.05], [2.1, 6.12, 18.09], [0.01, 7.43, 18.16], [0.93, 2.03, 31.48], [-2.03, 3.33, 31.11], [-0.83, 6.54, 31.06], [0.96, 4.57, 31.1], [3.46, 4.71, 30.7], [-0.31, 5.14, 28.85], [1.03, 2.1, 28.24], [2.16, 5.42, 28.39], [-0.11, 7.74, 28.44], [-1.88, 3.55, 27.73], [2.84, 4.05, 26.26], [-0.01, 5.54, 25.62], [-3.13, 4.44, 25.59], [-1.09, 2.14, 25.66], [1.33, 2.53, 24.98], [-2.41, 2.96, 23.56], [3.14, 4.51, 22.89], [0.06, 3.36, 22.87], [-2.2, 5.61, 22.92], [0.24, 5.89, 22.23], [0.8, 2.22, 20.62], [-2.12, 3.51, 20.47], [-0.97, 7.02, 20.28], [0.57, 5.04, 19.46], [3.65, 4.99, 19.39]], "largest_force_eV_per_A": 0.019}, "run_times": ["structure search with the learned potential PET-MAD and D3 (65 atoms): 157 s on 16 vCPUs (AMD EPYC).", "r²SCAN+rVV10 relaxation of a slab in our DFT code, 7 runs (25 to 65 atoms): 71 to 479 s each on 16 vCPUs (Intel Xeon).", "r²SCAN+rVV10 single point of a slab in our DFT code, 7 runs (25 to 65 atoms): 56 to 376 s each on 16 vCPUs (Intel Xeon)."]}